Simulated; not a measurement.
{"property": "adsorption energy", "adsorbate": "SiCl4", "adsorbate_name": "silicon tetrachloride", "adsorbate_formula": "Cl4Si", "surface": "bare NiSi(010), in the setting Pnma, whose b is the shortest axis", "series": ["Adsorption of the chlorosilanes on bare NiSi(010), in the setting Pnma, whose b is the shortest axis, changing the number of Cl", "Adsorption of the methylchlorosilanes on bare NiSi(010), in the setting Pnma, whose b is the shortest axis, changing the number of Cl", "Adsorption of the compounds SiX4 on bare NiSi(010), in the setting Pnma, whose b is the shortest axis, changing the ligands", "Adsorption of the compounds MCl4 on bare NiSi(010), in the setting Pnma, whose b is the shortest axis, changing the central atom M", "Adsorption of SiCl4 on bare silicides and aluminides, changing the compound"], "definition": "The energy of the slab with one adsorbate, less those of the relaxed clean slab and the free adsorbate, so that a negative one means binding. It has no zero-point, thermal or spin–orbit term.", "method": "Plane-wave PAW DFT, with a dipole correction and Gaussian smearing of 0.2 eV, extrapolated to none. r²SCAN+rVV10 relaxed the slabs at a cutoff of 570 eV with a shifted 2×2 mesh, and their energies are single points with a shifted 3×3 mesh. rev-vdW-DF2 and vdW-DF2 each relaxed the lowest structure and its references again, with no search of its own (so a looser form may be lower in it) and with the slab scaled to its own lattice, at 510 eV (570 for vdW-DF2). The free adsorbate is in a box, at Γ with 0.01 eV of smearing. The DFT code's cutoffs are the middle of a smooth edge, and its single points have its search for lower electronic states. The slab's runs have no spin.", "slab": "The slab was cut from the bulk crystal, with 5 atomic layers. The lowest 2 are held at the bulk's places. Its cell has 40 Ni and 40 Si, and one adsorbate on one side, which is 0.89 per nm².", "search": "The learned potential PET-MAD with D3 and another learned potential proposed poses from 208 starts and 48 further moves. DFT took a few steps in 13 trials, and went on to relax 4. The search was for the whole molecule, and didn't look for its reactions, whose products may lie much lower. Starts were put in contact, so a barrier may lie between the gas and a structure here.", "known_errors": "This sort of face wasn't checked against measurements. On others r²SCAN+rVV10 mostly bound small adsorbates too strongly, with mean errors of 23% for atoms, radicals and CO on bare metals, 31% for other molecules there and 41% on bare conducting compounds. Against the RPA on its own structures, on Cu, Ru, Mo and TiN, r²SCAN+rVV10 bound molecules more strongly by 0.42 eV on average (44%, in 38 cases), and atoms and radicals by 0.45 eV (12%, in 17). rev-vdW-DF2 did so by 21% and 13%. In 70 random cases, two searches that were at least as thorough as this one differed by over 0.05 eV in five (by up to 1.2 eV, or about 50%), and in a sixth only one of them found a minimum with the molecule whole. So a lower structure is missed in a few per cent or more. In 25 cases, 1.3 to 2 times the area moved the energy by 0.02 eV on average (1%), and 0.19 at most. On ten metallic faces two more held layers moved CO's and O's energies by 0.06 eV on average (2%), and by 0.13 at most.", "notes": ["This five-layer slab takes a (1×2) distortion of up to 0.5 Å, which is calculated and not a measured one, and an adsorbate can change it.", "The energies here count from a higher, metastable form."], "doubts": ["Some of these results are doubtful; see the notes after them."], "adsorption_energy_eV": {"r²SCAN+rVV10": -1.4, "rev-vdW-DF2": -1.22, "vdW-DF2": null}, "why_null": {"vdW-DF2": "It didn't keep this form in that functional. It is split into Cl3Si (bonded to the surface's Si) and Cl (bonded to the surface's Ni). Within the adsorbate 1 Si–Cl bond opened."}, "agreement": "The 2 functionals agree on the sign. They span 0.18 eV, or 13% of r²SCAN+rVV10's value.", "lower_product_from_another_start": {"about": "So in r²SCAN+rVV10 the whole adsorbate is at best metastable. The barrier to this wasn't calculated and may be high, and other products may lie lower.", "binding": "It is split into Cl3Si (bonded to the surface's Ni and Si) and Cl (bonded to the surface's Si). Within the adsorbate 1 Si–Cl bond opened.", "energy_from_the_same_zero_eV": {"r²SCAN+rVV10": -2.17, "rev-vdW-DF2": null, "vdW-DF2": -1.42}, "why_null": {"rev-vdW-DF2": "In that functional the slab distorted far from the adsorbate, so its energy isn't that of binding alone."}}, "log10_of_the_desorption_rate_per_s": {"about": "Only an estimate, which takes the binding energy for the barrier. Its prefactor of 1e16 per second is assumed, and could be off by two or three powers of ten. Each 0.1 eV of error in the energy is about another, and r²SCAN+rVV10 mostly binds too strongly, so the true rate is probably higher, and may lie outside the range. A reaction may come first.", "150 °C": {"r²SCAN+rVV10": -1, "range_over_the_functionals": [-1, 1]}, "300 °C": {"r²SCAN+rVV10": 4, "range_over_the_functionals": [4, 5]}}, "in_r²SCAN+rVV10": {"geometry": {"about": "A bond here is a distance within 0.4 Å of the sum of two covalent radii, or 0.3 Å with H.", "binding": "2 of its Cl are each bonded to 1 Ni of the surface; its Si is bonded to 1 Si of the surface; 1 of its Cl is bonded to 1 Si of the surface.", "bonds_to_the_surface": {"adsorbate Cl (which had bonds to 1 Si) to surface Ni": {"ang": [2.33, 2.34], "bond_index_ICOBI": [0.21, 0.21]}, "adsorbate Si (which had bonds to 4 Cl) to surface Si": {"ang": [2.4], "bond_index_ICOBI": [0.79]}, "adsorbate Cl (which had bonds to 1 Si) to surface Si": {"ang": [2.36], "bond_index_ICOBI": [0.45]}}, "height_of_its_lowest_Cl_over_the_outermost_Ni_and_Si_ang": 2.12, "its_most_changed_bonds_free_and_adsorbed_ang": {"Si–Cl": [[2.022, 2.378], [2.022, 2.351], [2.022, 2.227], [2.022, 2.045]]}, "largest_move_in_the_slab_but_for_H_ang": {"Ni": 0.21}, "shortest_distance_to_its_periodic_images_ang": 7.35}, "parts_of_the_energy_eV": {"straining_the_slab": 0.29, "straining_the_adsorbate": 4.27, "joining_the_two_in_those_shapes": -5.96}, "rVV10's_term_within_the_whole_eV": -0.57, "bader_charges_e": {"net_on_the_adsorbate's_atoms": -1.06, "at_its_closest_bonds_before_and_after": {"surface Ni": [-0.53, -0.27], "adsorbate Si (which had bonds to 4 Cl)": [3.03, 1.75], "adsorbate Cl (which had bonds to 1 Si)": [-0.76, -0.66], "surface Si": [0.27, 0.41]}}, "dipole_of_the_free_adsorbate_debye": 0.0, "work_function_clean_and_covered_eV": [4.81, 4.99], "d_band_centre_of_the_clean_site_from_the_fermi_level_eV": {"Ni": -1.97}, "vibrations": {"about": "Harmonic and unscaled. The slab is fixed but for atoms bonded to the adsorbate (unless 6.5 or more times as heavy as their partner), so some modes are partly the slab's. The zero-point change is with all of it fixed. The adsorbed list has only modes with over 12% of their kinetic energy on the adsorbate, so it may lack the Si–Cl stretching against the surface, in which mostly the slab's lighter atom moves. Modes against the surface are rough, and those under 100 cm⁻¹ aren't listed.", "free_per_cm": [614, 611, 611, 416, 218, 218, 218, 145, 145], "adsorbed_per_cm": [572, 444, 339, 283, 270, 265, 243, 231, 225, 211, 201, 194, 190, 182, 147, 140, 126, 108], "change_of_zero_point_energy_on_adsorption_eV": -0.01}, "other_relaxed_structures": [{"binding": "Its Cl is near enough to the surface's Ni for a long or partial bond.", "closest_bonds": ["adsorbate Cl (which had bonds to 1 Si) to surface Ni, 2.70 Å"], "energy_from_the_same_zero_eV": -0.49}], "structure": {"about": "In Å, from the slab's nearest atom, with z along the outward normal.", "cell_ang": [[10.179, 0.0, 0.0], [0.0, 11.095, 0.0], [0.0, 0.0, 28.0]], "adsorbate": ["Si -2.25 -2.38 1.96", "Cl -0.31 -3.47 1.92", "Cl -0.92 -0.45 2.10", "Cl -3.22 -4.55 1.91", "Cl -2.93 -2.10 3.87"], "nearest_atoms_of_the_slab": ["Ni 0.00 0.00 0.00", "Ni -2.52 -5.67 -0.02", "Si -0.76 -4.29 -0.25", "Si -3.27 -1.59 -0.06", "Ni -2.48 0.73 -0.27", "Si -5.87 -4.25 -0.21", "Ni -5.00 -6.44 -0.31", "Si -0.69 2.25 -0.27", "Si -3.92 -4.81 -1.62", "Ni -2.33 -3.15 -1.60", "Si 1.72 -1.41 -0.31", "Ni 0.18 -2.58 -1.63", "Ni 0.12 -6.45 -0.33", "Si -1.43 -0.91 -1.59"]}}, "as_the_other_functionals_relaxed_it": {"rev-vdW-DF2": {"lattice_longer_by_percent": 0.9, "binding": "2 of its Cl are each bonded to 1 Ni of the surface; its Si is bonded to 1 Si of the surface; 1 of its Cl is bonded to 1 Si of the surface. Within the slab 4 Ni–Si bonds formed.", "bond_from_its_Cl_to_Ni_ang": 2.35, "clean_slab's_largest_move_from_r²SCAN+rVV10's_scaled_one_ang": 0.5}}, "orbital_levels_from_the_vacuum_eV": {"about": "An empty level within 1.2 eV of the vacuum is left out.", "r²SCAN+rVV10": {"free_adsorbate": {"highest_filled": -8.47, "lowest_empty": -1.39}}}, "notes_on_the_results": {"doubts": ["In rev-vdW-DF2 an atom of the slab far from the adsorbate moved by 0.5 Å, so that value may depend on the size of the cell, and compare two forms of the slab."]}, "runs_below": "They are those on the slab with its adsorbate, and any that ran out of memory. The references' had like inputs, and are left out with their warnings. The first steps were stopped after six on purpose, which the DFT code can call a failure.", "run_times": ["relaxations with a learned potential, and not DFT (85 atoms): 48 s on one shared H100.", "search for poses with the learned potential PET-MAD-S 1.6.0 and D3 (85 atoms): 629 s on 16 vCPUs (AMD EPYC).", "r²SCAN+rVV10 first steps from several poses in the DFT code, 4 runs (85 atoms): 463 to 899 s each on 8 vCPUs (AMD EPYC, Intel Xeon).", "r²SCAN+rVV10 relaxation, 3 runs (85 atoms): 55 to 242 s each on 8 vCPUs (AMD EPYC).", "r²SCAN+rVV10 forces at displaced structures, for vibrations, in the DFT code (85 atoms): 6,403 s on 8 vCPUs (Intel Xeon).", "run in the DFT code that needed more memory: 386 s on 8 vCPUs (AMD EPYC).", "r²SCAN+rVV10 single point (85 atoms): 263 s on 16 vCPUs (AMD EPYC).", "r²SCAN+rVV10 single point, 2 runs (85 atoms): 355 to 462 s each on 8 vCPUs (AMD EPYC, Intel Xeon).", "rev-vdW-DF2 relaxation, 2 runs (85 atoms): 114 to 342 s each on 8 vCPUs (AMD EPYC, Intel Xeon).", "rev-vdW-DF2 single point, 2 runs (85 atoms): 69 to 91 s each on 8 vCPUs (AMD EPYC).", "vdW-DF2 relaxation, 2 runs (85 atoms): 873 to 1,232 s each on 8 vCPUs (Intel Xeon).", "vdW-DF2 single point, 2 runs (85 atoms): 76 to 82 s each on 8 vCPUs (AMD EPYC)."]}